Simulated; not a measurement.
{"material": "ZrB₂ on Si(111)", "family": "metallic compounds on silicon and germanium", "design": {"semiconductor": "Si", "face": "(111)", "contact": "ZrB2"}, "name": "ZrB₂ on Si(111)", "semiconductor": "Si", "semiconductor_face": "(111)", "contact": "ZrB2", "contact_structure": "AlB₂ type", "contact_space_group": "P6/mmm", "spin": "none, so any magnetic order is left out", "terminating_element": null, "segregated_element": null, "method": "Periodic cells of alternating semiconductor and contact, each with two interfaces and its own orientation of the contact, which takes the strain. The learned potential PET-MAD chose each cell's endings and arrangement. Our DFT code then relaxed all but the semiconductor's middle in r²SCAN (PAW, 480 eV). A barrier joins r²SCAN's Fermi level to the bulk's HSE06 band edges through the electrostatic potential in that middle, with spin–orbit coupling in the valence edge. It and the interface energy are means of the cell's two interfaces. The interface energy is against the bulk semiconductor and the strained contact, whose strain energy is the learned potential's, at the chemical potentials given, which are in the middle of any range that is left free, and against the pure element for any added atoms. That with no reservoir has each cell at the potentials that favour it least, of those that the two crystals allow. A relaxation has settled once its forces are under 0.12 eV/Å and the next step promises under 0.03 eV, or once they are under 0.35 eV/Å and two steps have gained under 0.03 eV.", "check_against_measurements": {"summary": "This method failed its comparison with measurements on such contacts. Against published barriers of 12 compound contacts on Si and Ge, half of them sputtered nitrides and most with one reading, it was 0.30 eV off (root mean square). The difference between two contacts was 0.36 eV off, which is worse than the 0.26 eV of predicting none, and had the right sign in only 7 of 18 pairs that differ by 0.2 eV or more. Three of the nitrides, including the worst miss, had an amorphous layer at the interface, which the calculation lacks, but it fails without them too. SiGe and interface energies are unchecked. So these values are this method's, and aren't known to be a real contact's.", "properties": {}}, "notes": ["with one cell, the barrier is that of the arrangement found, and another search could give a different one", "every interface is clean and at 0 K; the search lets the outer 3 to 4 Å of each crystal mix, which for a reactive metal can take up most or all of the contact, as that may be only 11 Å thick", "the search is short and can miss the lowest arrangement, and the barriers have no image lowering or band bending", "the k-mesh is shifted to leave out the zone's centre, so states at a band's very edge aren't sampled; a negative barrier means that the Fermi level lies in the band, and its size is rough", "VASP supplied the band edges' small steps from the k-mesh to the true extrema, and the spin–orbit shift"], "electron_barrier_eV": 0.28, "hole_barrier_eV": 0.84, "hse06_band_gap_eV": 1.12, "interface_energy_J_per_m2": 1.75, "interface_energy_with_no_reservoir_J_per_m2": 3.2, "values_are": "means over the cells", "cells_without_a_result": 0, "barrier_standard_error_eV": 0.14, "barrier_standard_error_is": "from the 0.14 eV by which such a contact's cells usually scatter", "chemical_potentials_against_the_elements_eV": {"Si": 0.0, "Zr": -1.6, "B": -0.8}, "cells": [{"contact_face": "(0001)", "contact_strains_percent": [1.0, 1.0], "area_angstrom2": 115.3, "formula": "B104Si142Zr65", "electron_barrier_eV": 0.28, "hole_barrier_eV": 0.84, "interface_energy_J_per_m2": 1.75, "k_mesh": [4, 4, 1], "largest_force_eV_per_angstrom": 0.081, "relaxation_settled": true, "thickest_mixed_layer_angstrom": 0.0, "contact_atoms": 169, "contact_atoms_over_3.6_angstrom_from_the_semiconductors": 143, "structure_from_the_learned_potential": {"lattice_angstrom": [[11.539, 0.0, 0.0], [-5.77, 9.993, 0.0], [-2.811, 2.508, 40.691]], "species": ["B", "B", "B", "B", "B", "B", "B", "B", "B", "B", "B", "B", "B", "B", "B", "B", "B", "B", "B", "B", "B", "B", "B", "B", "B", "B", "Zr", "Zr", "Zr", "Zr", "Zr", "Zr", "Zr", "Zr", "Zr", "Zr", "Zr", "Zr", "Zr", "Si", "Si", "Si", "Si", "Si", "Si", "Si", "Si", "Si", "Si", "Si", "Si", "Si", "Si", "Si", "Si", "Si", "Si", "Si", "Si", "Si", "Si", "Si", "Si", "Si", "Si", "Si", "Si", "Si", "Si", "Si", "Si", "Si", "Si", "Si", "Si", "Si", "Si", "Si", "Si", "Si", "Si", "Si", "Si", "Si", "Si", "Si", "Si", "Si", "Si", "Si", "Si", "Si", "Si", "Si", "Si", "Si", "Si", "Si", "Si", "Si", "Si", "Si", "Si", "Si", "Si", "Si", "Si", "Si", "Si", "Si", "Si", "Si", "Si", "Si", "Si", "Si", "Si", "Si", "Si", "Si", "Si", "Si", "Si", "Si", "Si", "Si", "Si", "Si", "Si", "Si", "Si", "Si", "Si", "Si", "Si", "Si", "Si", "Si", "Si", "Si", "Si", "Si", "Si", "Si", "Si", "Si", "Si", "Si", "Si", "Si", "Si", "Si", "Si", "Si", "Si", "Si", "Si", "Si", "Si", "Si", "Si", "Si", "Si", "Si", "Si", "Si", "Si", "Si", "Si", "Si", "Si", "Si", "Si", "Si", "Si", "Si", "Si", "Si", "Si", "Si", "Si", "Zr", "Zr", "Zr", "Zr", "Zr", "Zr", "Zr", "Zr", "Zr", "Zr", "Zr", "Zr", "Zr", "B", "B", "B", "B", "B", "B", "B", "B", "B", "B", "B", "B", "B", "B", "B", "B", "B", "B", "B", "B", "B", "B", "B", "B", "B", "B", "Zr", "Zr", "Zr", "Zr", "Zr", "Zr", "Zr", "Zr", "Zr", "Zr", "Zr", "Zr", "Zr", "B", "B", "B", "B", "B", "B", "B", "B", "B", "B", "B", "B", "B", "B", "B", "B", "B", "B", "B", "B", "B", "B", "B", "B", "B", "B", "Zr", "Zr", "Zr", "Zr", "Zr", "Zr", "Zr", "Zr", "Zr", "Zr", "Zr", "Zr", "Zr", "B", "B", "B", "B", "B", "B", "B", "B", "B", "B", "B", "B", "B", "B", "B", "B", "B", "B", "B", "B", "B", "B", "B", "B", "B", "B", "Zr", "Zr", "Zr", "Zr", "Zr", "Zr", "Zr", "Zr", "Zr", "Zr", "Zr", "Zr", "Zr"], "cartesian_positions_angstrom": [[6.495, 4.832, -15.056], [0.276, 3.217, -15.057], [-0.986, 8.632, -15.056], [4.321, 0.464, -15.052], [2.087, 2.707, -15.052], [5.147, 3.521, -15.05], [-4.562, 9.644, -15.046], [2.547, 0.944, -15.045], [5.616, 1.743, -15.044], [2.94, 5.81, -15.046], [3.39, 4.002, -15.044], [7.407, 1.23, -15.044], [-1.919, 5.56, -15.044], [-4.123, 7.872, -15.042], [8.721, 2.495, -15.041], [1.185, 6.314, -15.041], [-2.332, 7.349, -15.043], [-0.163, 5.026, -15.043], [8.28, 4.309, -15.042], [3.851, 8.892, -15.036], [6.06, 6.599, -15.032], [-1.035, 1.958, -15.033], [0.761, 8.128, -15.033], [10.949, 0.163, -15.03], [4.283, 7.109, -15.029], [2.09, 9.409, -15.029], [-2.697, 9.163, -13.413], [1.59, 4.434, -13.411], [6.891, 3.088, -13.408], [0.773, 1.412, -13.386], [4.682, 5.308, -13.384], [0.33, 9.968, -13.382], [5.647, 8.408, -13.316], [9.145, 0.694, -13.316], [2.533, 7.582, -13.315], [-0.542, 6.808, -13.31], [-1.525, 3.743, -13.309], [7.853, 6.13, -13.305], [3.853, 2.228, -13.147], [7.832, 2.123, -11.183], [-3.987, 8.813, -11.183], [1.961, 5.72, -11.181], [6.099, 5.404, -11.183], [-0.024, 2.574, -11.187], [-0.271, 8.679, -11.184], [-1.909, 5.551, -11.184], [3.857, 8.888, -11.172], [3.746, 0.296, -10.861], [2.243, 3.294, -10.858], [5.582, 3.08, -10.856], [1.81, 9.852, -10.651], [-0.047, 0.183, -10.656], [4.048, 6.632, -10.647], [-3.754, 6.679, -10.316], [-0.006, 6.583, -10.317], [9.568, 3.386, -10.315], [3.807, 0.061, -8.413], [2.003, 3.342, -8.411], [5.745, 3.263, -8.41], [1.886, 9.959, -8.269], [-0.004, 0.058, -8.273], [3.907, 6.645, -8.266], [7.709, 6.644, -8.04], [-0.016, 6.666, -8.041], [-1.905, 3.351, -8.04], [1.929, 1.158, -7.503], [5.735, 1.088, -7.501], [3.891, 4.419, -7.501], [1.97, 7.756, -7.455], [5.771, 7.82, -7.456], [9.586, 1.084, -7.456], [-1.931, 7.856, -7.443], [0.083, 4.414, -7.442], [7.634, 4.389, -7.443], [7.693, 4.442, -5.104], [5.77, 7.773, -5.104], [9.616, 1.11, -5.104], [0.0, 4.442, -5.104], [-1.923, 7.773, -5.104], [1.923, 1.11, -5.104], [3.846, 4.442, -5.104], [1.923, 7.773, -5.104], [5.77, 1.11, -5.104], [-1.923, 5.552, -4.318], [-3.846, 8.883, -4.318], [0.0, 2.221, -4.318], [1.923, 5.552, -4.318], [0.0, 8.883, -4.318], [3.846, 2.221, -4.318], [5.77, 5.552, -4.318], [3.846, 8.883, -4.318], [7.693, 2.221, -4.318], [-1.923, 5.552, -1.963], [-3.846, 8.883, -1.963], [0.0, 2.221, -1.963], [1.923, 5.552, -1.963], [0.0, 8.883, -1.963], [3.846, 2.221, -1.963], [5.77, 5.552, -1.963], [3.846, 8.883, -1.963], [7.693, 2.221, -1.963], [0.0, 6.662, -1.178], [-1.923, 9.993, -1.178], [1.923, 3.331, -1.178], [3.846, 6.662, -1.178], [1.923, 9.993, -1.178], [5.77, 3.331, -1.178], [-3.846, 6.662, -1.178], [0.0, 0.0, -1.178], [-1.923, 3.331, -1.178], [0.0, 6.662, 1.178], [-1.923, 9.993, 1.178], [1.923, 3.331, 1.178], [3.846, 6.662, 1.178], [1.923, 9.993, 1.178], [5.77, 3.331, 1.178], [-3.846, 6.662, 1.178], [5.77, 9.993, 1.178], [-1.923, 3.331, 1.178], [1.923, 7.773, 1.963], [5.77, 1.11, 1.963], [3.846, 4.442, 1.963], [5.77, 7.773, 1.963], [9.616, 1.11, 1.963], [7.693, 4.442, 1.963], [-1.923, 7.773, 1.963], [1.923, 1.11, 1.963], [0.0, 4.442, 1.963], [1.923, 7.773, 4.318], [5.77, 1.11, 4.318], [3.846, 4.442, 4.318], [5.77, 7.773, 4.318], [9.616, 1.11, 4.318], [7.693, 4.442, 4.318], [-1.923, 7.773, 4.318], [1.923, 1.11, 4.318], [0.0, 4.442, 4.318], [3.846, 8.883, 5.104], [7.693, 2.221, 5.104], [5.77, 5.552, 5.104], [-3.846, 8.883, 5.104], [0.0, 2.221, 5.104], [-1.923, 5.552, 5.104], [0.0, 8.883, 5.104], [3.846, 2.221, 5.104], [1.923, 5.552, 5.104], [5.683, 5.582, 7.439], [7.703, 2.138, 7.441], [-1.866, 5.606, 7.442], [0.002, 2.174, 7.456], [-3.813, 8.912, 7.456], [3.803, 2.236, 7.456], [1.874, 5.572, 7.5], [3.839, 8.838, 7.5], [0.035, 8.906, 7.503], [7.671, 6.646, 8.033], [-1.937, 3.351, 8.033], [5.788, 3.332, 8.034], [1.868, 3.348, 8.269], [5.774, 9.934, 8.27], [3.887, 0.035, 8.279], [3.76, 6.654, 8.403], [1.962, 9.934, 8.411], [0.023, 6.729, 8.414], [7.722, 6.602, 10.308], [9.533, 3.305, 10.309], [5.786, 3.415, 10.309], [5.835, 9.808, 10.654], [1.74, 3.363, 10.653], [3.972, 0.134, 10.667], [3.508, 6.708, 10.841], [2.041, 9.71, 10.856], [0.174, 6.892, 10.86], [1.925, 1.108, 11.166], [7.691, 4.442, 11.181], [9.772, 1.168, 11.171], [-0.316, 4.562, 11.179], [5.768, 7.409, 11.182], [6.061, 1.325, 11.183], [3.827, 4.287, 11.179], [-2.087, 7.858, 11.184], [1.921, 7.801, 13.139], [7.307, 6.295, 13.291], [6.31, 3.225, 13.301], [0.132, 1.638, 13.304], [-2.078, 3.909, 13.307], [3.239, 2.452, 13.31], [-3.368, 9.341, 13.312], [1.096, 4.738, 13.373], [5.003, 8.633, 13.376], [5.445, 0.069, 13.384], [4.189, 5.608, 13.395], [8.468, 0.875, 13.404], [-1.114, 6.956, 13.413], [-5.173, 9.875, 15.02], [1.492, 2.931, 15.021], [6.812, 8.079, 15.024], [-0.283, 3.441, 15.025], [3.684, 0.63, 15.024], [5.014, 1.911, 15.027], [5.939, 5.012, 15.032], [1.923, 1.146, 15.029], [9.899, 2.166, 15.032], [4.588, 3.725, 15.032], [8.108, 2.689, 15.034], [-2.505, 5.729, 15.035], [7.692, 4.478, 15.036], [2.835, 4.228, 15.035], [3.229, 9.093, 15.036], [2.387, 6.037, 15.036], [-2.946, 7.542, 15.036], [10.339, 0.394, 15.037], [3.691, 7.332, 15.04], [0.162, 8.295, 15.041], [-1.63, 8.808, 15.043], [1.456, 9.574, 15.045], [5.502, 6.821, 15.046], [-0.718, 5.206, 15.049], [0.631, 6.518, 15.047], [6.761, 1.406, 15.051], [-2.07, 3.957, 16.808], [1.048, 4.728, 16.807], [-1.176, 7.028, 16.811], [-3.402, 9.346, 16.802], [0.15, 1.66, 16.8], [4.151, 5.514, 16.807], [1.927, 7.809, 16.811], [5.466, 0.116, 16.809], [3.257, 2.428, 16.8], [7.257, 6.275, 16.808], [5.033, 8.589, 16.806], [8.57, 0.891, 16.809], [6.356, 3.201, 16.808], [8.136, 2.684, 18.573], [7.696, 4.479, 18.574], [-0.292, 3.451, 18.574], [-0.734, 5.243, 18.574], [-2.511, 5.756, 18.574], [-2.955, 7.553, 18.573], [6.809, 8.067, 18.574], [-5.175, 9.862, 18.572], [10.357, 0.38, 18.574], [9.914, 2.171, 18.572], [2.817, 4.223, 18.574], [2.372, 6.017, 18.574], [0.597, 6.525, 18.576], [0.15, 8.32, 18.575], [-1.626, 8.831, 18.574], [3.699, 0.635, 18.572], [1.926, 1.147, 18.573], [1.484, 2.94, 18.572], [5.921, 4.993, 18.573], [5.478, 6.789, 18.574], [3.703, 7.3, 18.575], [3.257, 9.093, 18.574], [1.479, 9.603, 18.576], [6.804, 1.404, 18.574], [5.031, 1.916, 18.574], [4.588, 3.712, 18.573], [-2.068, 3.964, 20.341], [1.04, 4.734, 20.342], [-1.181, 7.039, 20.342], [-3.398, 9.348, 20.343], [0.152, 1.66, 20.342], [4.146, 5.506, 20.341], [1.926, 7.811, 20.342], [5.476, 0.123, 20.342], [3.259, 2.429, 20.342], [7.252, 6.273, 20.342], [5.034, 8.581, 20.343], [8.583, 0.892, 20.342], [6.364, 3.198, 20.341], [8.14, 2.684, 22.112], [7.696, 4.478, 22.11], [-0.29, 3.452, 22.11], [-0.737, 5.246, 22.108], [-2.513, 5.756, 22.11], [-2.956, 7.552, 22.11], [6.809, 8.067, 22.11], [-5.171, 9.862, 22.11], [10.36, 0.381, 22.111], [9.918, 2.172, 22.11], [2.816, 4.226, 22.11], [2.37, 6.02, 22.109], [0.594, 6.529, 22.11], [0.149, 8.323, 22.11], [-1.623, 8.834, 22.111], [3.704, 0.637, 22.111], [1.932, 1.149, 22.11], [1.487, 2.943, 22.109], [5.92, 4.992, 22.111], [5.476, 6.789, 22.11], [3.7, 7.302, 22.11], [3.258, 9.095, 22.11], [1.481, 9.606, 22.112], [6.809, 1.406, 22.111], [5.036, 1.918, 22.112], [4.591, 3.714, 22.11], [-2.067, 3.957, 23.878], [1.04, 4.737, 23.875], [-1.186, 7.032, 23.877], [-3.391, 9.345, 23.878], [0.165, 1.662, 23.877], [4.141, 5.518, 23.877], [1.918, 7.818, 23.878], [5.477, 0.126, 23.885], [3.269, 2.437, 23.879], [7.246, 6.271, 23.877], [5.035, 8.589, 23.878], [8.584, 0.892, 23.885], [6.367, 3.2, 23.885]]}, "structure_relaxed_in_r2scan": {"lattice_angstrom": [[11.539, 0.0, 0.0], [-5.77, 9.993, 0.0], [-2.807, 2.506, 40.719]], "species": ["B", "B", "B", "B", "B", "B", "B", "B", "B", "B", "B", "B", "B", "B", "B", "B", "B", "B", "B", "B", "B", "B", "B", "B", "B", "B", "Zr", "Zr", "Zr", "Zr", "Zr", "Zr", "Zr", "Zr", "Zr", "Zr", "Zr", "Zr", "Zr", "Si", "Si", "Si", "Si", "Si", "Si", "Si", "Si", "Si", "Si", "Si", "Si", "Si", "Si", "Si", "Si", "Si", "Si", "Si", "Si", "Si", "Si", "Si", "Si", "Si", "Si", "Si", "Si", "Si", "Si", "Si", "Si", "Si", "Si", "Si", "Si", "Si", "Si", "Si", "Si", "Si", "Si", "Si", "Si", "Si", "Si", "Si", "Si", "Si", "Si", "Si", "Si", "Si", "Si", "Si", "Si", "Si", "Si", "Si", "Si", "Si", "Si", "Si", "Si", "Si", "Si", "Si", "Si", "Si", "Si", "Si", "Si", "Si", "Si", "Si", "Si", "Si", "Si", "Si", "Si", "Si", "Si", "Si", "Si", "Si", "Si", "Si", "Si", "Si", "Si", "Si", "Si", "Si", "Si", "Si", "Si", "Si", "Si", "Si", "Si", "Si", "Si", "Si", "Si", "Si", "Si", "Si", "Si", "Si", "Si", "Si", "Si", "Si", "Si", "Si", "Si", "Si", "Si", "Si", "Si", "Si", "Si", "Si", "Si", "Si", "Si", "Si", "Si", "Si", "Si", "Si", "Si", "Si", "Si", "Si", "Si", "Si", "Si", "Si", "Si", "Si", "Si", "Zr", "Zr", "Zr", "Zr", "Zr", "Zr", "Zr", "Zr", "Zr", "Zr", "Zr", "Zr", "Zr", "B", "B", "B", "B", "B", "B", "B", "B", "B", "B", "B", "B", "B", "B", "B", "B", "B", "B", "B", "B", "B", "B", "B", "B", "B", "B", "Zr", "Zr", "Zr", "Zr", "Zr", "Zr", "Zr", "Zr", "Zr", "Zr", "Zr", "Zr", "Zr", "B", "B", "B", "B", "B", "B", "B", "B", "B", "B", "B", "B", "B", "B", "B", "B", "B", "B", "B", "B", "B", "B", "B", "B", "B", "B", "Zr", "Zr", "Zr", "Zr", "Zr", "Zr", "Zr", "Zr", "Zr", "Zr", "Zr", "Zr", "Zr", "B", "B", "B", "B", "B", "B", "B", "B", "B", "B", "B", "B", "B", "B", "B", "B", "B", "B", "B", "B", "B", "B", "B", "B", "B", "B", "Zr", "Zr", "Zr", "Zr", "Zr", "Zr", "Zr", "Zr", "Zr", "Zr", "Zr", "Zr", "Zr"], "cartesian_positions_angstrom": [[6.491, 4.826, -15.074], [0.275, 3.218, -15.074], [-0.993, 8.634, -15.072], [4.314, 0.462, -15.074], [2.08, 2.708, -15.07], [5.145, 3.519, -15.074], [-4.568, 9.644, -15.071], [2.541, 0.944, -15.067], [5.611, 1.743, -15.06], [2.935, 5.808, -15.063], [3.389, 3.998, -15.061], [7.4, 1.229, -15.063], [-1.923, 5.559, -15.052], [-4.129, 7.87, -15.061], [8.718, 2.492, -15.058], [1.183, 6.313, -15.056], [-2.337, 7.348, -15.055], [-0.168, 5.024, -15.054], [8.274, 4.308, -15.057], [3.845, 8.89, -15.055], [6.055, 6.598, -15.052], [-1.044, 1.957, -15.054], [0.756, 8.126, -15.051], [10.942, 0.164, -15.062], [4.284, 7.106, -15.056], [2.084, 9.403, -15.054], [-2.723, 9.167, -13.427], [1.601, 4.44, -13.413], [6.893, 3.074, -13.42], [0.757, 1.413, -13.391], [4.687, 5.305, -13.384], [0.315, 9.962, -13.38], [5.646, 8.423, -13.329], [9.132, 0.684, -13.322], [2.539, 7.565, -13.322], [-0.542, 6.816, -13.321], [-1.528, 3.732, -13.322], [7.839, 6.132, -13.316], [3.849, 2.22, -13.145], [7.9, 2.181, -11.171], [-3.963, 8.734, -11.166], [1.871, 5.739, -11.151], [6.112, 5.349, -11.184], [0.023, 2.618, -11.19], [-0.279, 8.691, -11.172], [-1.911, 5.554, -11.207], [3.85, 8.873, -11.187], [3.713, 0.298, -10.876], [2.26, 3.335, -10.85], [5.611, 3.032, -10.855], [1.818, 9.893, -10.653], [-0.027, 0.157, -10.703], [4.002, 6.608, -10.67], [-3.769, 6.633, -10.267], [-0.054, 6.611, -10.256], [9.615, 3.414, -10.268], [3.798, 0.058, -8.427], [2.008, 3.356, -8.412], [5.754, 3.251, -8.415], [1.881, 9.962, -8.27], [-0.003, 0.061, -8.3], [3.904, 6.635, -8.279], [7.706, 6.631, -7.998], [-0.032, 6.671, -7.989], [-1.896, 3.356, -7.999], [1.929, 1.162, -7.512], [5.725, 1.085, -7.501], [3.897, 4.412, -7.501], [1.969, 7.758, -7.46], [5.763, 7.822, -7.466], [9.589, 1.083, -7.462], [-1.945, 7.864, -7.43], [0.09, 4.418, -7.428], [7.632, 4.381, -7.431], [7.693, 4.442, -5.104], [5.77, 7.773, -5.104], [9.616, 1.11, -5.104], [0.0, 4.442, -5.104], [-1.923, 7.773, -5.104], [1.923, 1.11, -5.104], [3.846, 4.442, -5.104], [1.923, 7.773, -5.104], [5.77, 1.11, -5.104], [-1.923, 5.552, -4.318], [-3.846, 8.883, -4.318], [0.0, 2.221, -4.318], [1.923, 5.552, -4.318], [0.0, 8.883, -4.318], [3.846, 2.221, -4.318], [5.77, 5.552, -4.318], [3.846, 8.883, -4.318], [7.693, 2.221, -4.318], [-1.923, 5.552, -1.963], [-3.846, 8.883, -1.963], [0.0, 2.221, -1.963], [1.923, 5.552, -1.963], [0.0, 8.883, -1.963], [3.846, 2.221, -1.963], [5.77, 5.552, -1.963], [3.846, 8.883, -1.963], [7.693, 2.221, -1.963], [0.0, 6.662, -1.178], [-1.923, 9.993, -1.178], [1.923, 3.331, -1.178], [3.846, 6.662, -1.178], [1.923, 9.993, -1.178], [5.77, 3.331, -1.178], [-3.846, 6.662, -1.178], [0.0, 0.0, -1.178], [-1.923, 3.331, -1.178], [0.0, 6.662, 1.178], [-1.923, 9.993, 1.178], [1.923, 3.331, 1.178], [3.846, 6.662, 1.178], [1.923, 9.993, 1.178], [5.77, 3.331, 1.178], [-3.846, 6.662, 1.178], [5.77, 9.993, 1.178], [-1.923, 3.331, 1.178], [1.923, 7.773, 1.963], [5.77, 1.11, 1.963], [3.846, 4.442, 1.963], [5.77, 7.773, 1.963], [9.616, 1.11, 1.963], [7.693, 4.442, 1.963], [-1.923, 7.773, 1.963], [1.923, 1.11, 1.963], [0.0, 4.442, 1.963], [1.923, 7.773, 4.318], [5.77, 1.11, 4.318], [3.846, 4.442, 4.318], [5.77, 7.773, 4.318], [9.616, 1.11, 4.318], [7.693, 4.442, 4.318], [-1.923, 7.773, 4.318], [1.923, 1.11, 4.318], [0.0, 4.442, 4.318], [3.846, 8.883, 5.104], [7.693, 2.221, 5.104], [5.77, 5.552, 5.104], [-3.846, 8.883, 5.104], [0.0, 2.221, 5.104], [-1.923, 5.552, 5.104], [0.0, 8.883, 5.104], [3.846, 2.221, 5.104], [1.923, 5.552, 5.104], [5.678, 5.582, 7.425], [7.717, 2.133, 7.428], [-1.862, 5.617, 7.43], [0.009, 2.176, 7.465], [-3.815, 8.916, 7.46], [3.804, 2.237, 7.461], [1.87, 5.584, 7.498], [3.842, 8.836, 7.508], [0.046, 8.911, 7.501], [7.665, 6.643, 7.992], [-1.934, 3.366, 7.995], [5.804, 3.329, 7.981], [1.87, 3.363, 8.277], [5.777, 9.935, 8.293], [3.893, 0.034, 8.277], [3.757, 6.643, 8.403], [1.973, 9.941, 8.422], [0.015, 6.745, 8.416], [7.677, 6.585, 10.259], [9.541, 3.356, 10.264], [5.831, 3.398, 10.245], [5.815, 9.836, 10.691], [1.782, 3.397, 10.666], [3.961, 0.106, 10.663], [3.494, 6.67, 10.833], [2.064, 9.709, 10.866], [0.154, 6.964, 10.857], [1.929, 1.135, 11.174], [7.687, 4.451, 11.198], [9.747, 1.247, 11.148], [-0.335, 4.639, 11.17], [5.728, 7.378, 11.183], [6.066, 1.324, 11.167], [3.91, 4.274, 11.143], [-2.149, 7.815, 11.166], [1.923, 7.808, 13.135], [7.306, 6.301, 13.301], [6.314, 3.213, 13.308], [0.127, 1.614, 13.311], [-2.067, 3.902, 13.31], [3.232, 2.469, 13.31], [-3.356, 9.351, 13.306], [1.084, 4.733, 13.363], [5.019, 8.623, 13.377], [5.458, 0.069, 13.372], [4.173, 5.595, 13.396], [8.494, 0.869, 13.412], [-1.119, 6.962, 13.414], [-5.168, 9.871, 15.046], [1.489, 2.929, 15.041], [6.818, 8.076, 15.037], [-0.281, 3.438, 15.039], [3.688, 0.632, 15.041], [5.016, 1.909, 15.037], [5.941, 5.01, 15.037], [1.927, 1.145, 15.041], [9.902, 2.165, 15.045], [4.589, 3.722, 15.042], [8.109, 2.687, 15.042], [-2.501, 5.726, 15.045], [7.695, 4.476, 15.038], [2.838, 4.228, 15.046], [3.234, 9.092, 15.051], [2.385, 6.037, 15.045], [-2.945, 7.542, 15.047], [10.343, 0.391, 15.055], [3.696, 7.327, 15.054], [0.164, 8.292, 15.049], [-1.628, 8.805, 15.051], [1.461, 9.573, 15.061], [5.499, 6.817, 15.058], [-0.717, 5.209, 15.061], [0.63, 6.516, 15.063], [6.766, 1.402, 15.06], [-2.069, 3.952, 16.819], [1.049, 4.728, 16.825], [-1.173, 7.028, 16.821], [-3.4, 9.344, 16.813], [0.151, 1.662, 16.814], [4.151, 5.514, 16.819], [1.927, 7.806, 16.835], [5.472, 0.115, 16.825], [3.26, 2.426, 16.815], [7.262, 6.273, 16.816], [5.032, 8.585, 16.824], [8.571, 0.889, 16.823], [6.356, 3.201, 16.816], [8.139, 2.684, 18.582], [7.696, 4.478, 18.579], [-0.29, 3.45, 18.582], [-0.735, 5.241, 18.585], [-2.511, 5.755, 18.585], [-2.955, 7.551, 18.585], [6.81, 8.065, 18.584], [-5.174, 9.858, 18.585], [10.358, 0.378, 18.585], [9.914, 2.17, 18.582], [2.819, 4.221, 18.584], [2.373, 6.016, 18.582], [0.598, 6.522, 18.585], [0.149, 8.318, 18.584], [-1.624, 8.829, 18.584], [3.7, 0.635, 18.582], [1.928, 1.146, 18.581], [1.483, 2.939, 18.583], [5.924, 4.99, 18.581], [5.48, 6.788, 18.585], [3.705, 7.298, 18.584], [3.257, 9.092, 18.586], [1.479, 9.602, 18.584], [6.803, 1.403, 18.584], [5.032, 1.913, 18.584], [4.589, 3.712, 18.584], [-2.067, 3.962, 20.352], [1.04, 4.734, 20.349], [-1.18, 7.039, 20.35], [-3.397, 9.345, 20.35], [0.152, 1.66, 20.352], [4.147, 5.503, 20.352], [1.926, 7.808, 20.353], [5.477, 0.122, 20.351], [3.259, 2.427, 20.351], [7.253, 6.271, 20.351], [5.033, 8.58, 20.35], [8.584, 0.888, 20.35], [6.364, 3.197, 20.352], [8.14, 2.683, 22.117], [7.696, 4.477, 22.118], [-0.29, 3.45, 22.116], [-0.738, 5.244, 22.118], [-2.514, 5.754, 22.117], [-2.958, 7.552, 22.12], [6.81, 8.064, 22.123], [-5.173, 9.858, 22.12], [10.361, 0.379, 22.12], [9.917, 2.17, 22.117], [2.817, 4.224, 22.118], [2.369, 6.019, 22.118], [0.594, 6.526, 22.12], [0.147, 8.321, 22.118], [-1.623, 8.83, 22.119], [3.703, 0.636, 22.118], [1.933, 1.145, 22.118], [1.487, 2.94, 22.117], [5.921, 4.99, 22.118], [5.478, 6.787, 22.118], [3.702, 7.301, 22.117], [3.257, 9.092, 22.121], [1.483, 9.603, 22.119], [6.807, 1.402, 22.121], [5.036, 1.914, 22.12], [4.591, 3.713, 22.119], [-2.065, 3.957, 23.878], [1.04, 4.734, 23.868], [-1.184, 7.028, 23.884], [-3.39, 9.34, 23.887], [0.165, 1.658, 23.881], [4.14, 5.513, 23.884], [1.918, 7.814, 23.878], [5.475, 0.122, 23.889], [3.265, 2.433, 23.879], [7.244, 6.268, 23.888], [5.035, 8.588, 23.885], [8.585, 0.886, 23.889], [6.366, 3.197, 23.891]]}}], "notes_on_the_results": {"notes": ["the search could add or remove atoms at the chemical potentials given, as if from a reservoir, and the interface energy includes what that gained; had the two crystals been their only source, with pure elements left over, the same cells would give 3.20 J/m², or less if those elements reacted in turn"]}, "run_times": ["structure search with the learned potential PET-MAD, 5 runs (94 to 311 atoms): 544 to 1,960 s each on 16 vCPUs (AMD EPYC).", "r²SCAN relaxation in our DFT code (311 atoms): 302 s on 16 vCPUs (AMD EPYC).", "r²SCAN single point in our DFT code (311 atoms): 687 s on 60 vCPUs (AMD EPYC)."]}